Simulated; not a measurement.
{"formula": "SrCaAu4", "space_group": "Immm", "property": "orbital make-up of the electronic states", "method": {"name": "r²SCAN, with Löwdin's projections of the states", "program": "our DFT code", "known_error": "In our tests on 61 crystals, our DFT code and VASP agreed within 0.05 eV on a centre and 1 point on a share nine times in ten, but another choice of orbitals often changes a share by 10 to 60% of itself, and typically moves a centre by 0.1 eV, or by 0.3 for an early metal's d and 0.7 for a metal's p."}, "notes": ["Our DFT code projects the states on free atoms' orbitals, made orthogonal by Löwdin's method, and our own script averages over energy, so counts and shares are approximate.", "A shell's centre is the mean energy of the middle 80% of its filled states, over all its element's atoms, and its marks are the means around their 10% and 90% points. Its count includes its share of the bonds, so a formally empty shell has one too.", "Energies are from the Fermi level, and states are counted down to −12 eV. A shell may have gaps between its marks, so its centre is a mean and needn't be a level. Weight in a distant band can pull a mark far out, and the centre too.", "Densities of states are of both spins, and are converged to about 5%, except beside narrow peaks and in dips. Those at the Fermi level are averaged over about 0.1 eV, so beside a steep edge they take in its tail.", "The empty d shells of Sr and Ca are projected on for the shares, and not for the counts.", "The d shells of Sr and Ca are wide enough to take in part of the neighbours' states, so their weight at the Fermi level can be too high.", "These states are calculated without spin–orbit coupling, which would split Au 5d."], "caution": "Some of these results are doubtful; see the notes after them.", "values": {"filled_shells": {"Au 5d": {"electrons_per_atom": 9.8, "centre_eV": -4.45, "lower_mark_eV": -5.8, "upper_mark_eV": -3.1}}, "states_at_the_fermi_level_per_eV_per_atom": 0.29, "mean_states_per_eV_per_atom_in_ranges_from_the_fermi_level": {"−1.5 to 0 eV": 0.25, "−0.3 to 0 eV": 0.28, "0 to 0.3 eV": 0.32, "0 to 1.5 eV": 0.5}, "shares_at_the_fermi_level_percent": {"Sr 4d": 17, "Ca 3d": 14, "Au 5d": 10, "the rest": 59}, "states_at_the_fermi_level_per_eV_per_atom_of_its_element": {"Sr 4d": 0.3, "Ca 3d": 0.24, "Au 5d": 0.044}}, "structure": {"cell": {"a": 4.587, "b": 7.494, "c": 8.386}, "sites": [["Sr", "2a", 0, 0, 0], ["Ca", "2d", 0.5, 0, 0.5], ["Au", "8l", 0, 0.2265, 0.3369]], "relaxed_in": "r²SCAN", "starting_structure": "a calculated one from the Alexandria database"}, "ground_state": {"method": "r²SCAN", "program": "our DFT code", "energy_above_hull_meV_per_atom": 15, "magnetic_order": "none"}, "notes_on_the_results": {"notes": ["Within 1.5 eV of the Fermi level the density of states, per eV and atom and averaged over about 0.1 eV, is highest (0.63) at +0.60 eV. Within 1.5 eV of the Fermi level it is lowest (0.22) at −0.90 eV.", "The rest of the states lies in shells that aren't named, such as most elements' outer s, or in no orbital, as between the atoms. At the Fermi level it is so large that the named shells are a poor description. Most metals' empty p shells aren't projected on, so their neighbours' counts and shares take in part of that weight.", "The remaining notes are on the crystal's structure and ground state.", "Another structure of this formula, one built by analogy with a form of BaCaAu₄, in space group P6/mmm, lies 10 meV per atom below the crystal."]}, "run_times": {"this_property": ["Our DFT code, r²SCAN single point with density of states, 2 runs (6 atoms, 9×9×9 k-mesh, 16×16×16 k-mesh for the density of states): 29 s each on 16 vCPUs (AMD EPYC).", "Of these, the runs added for the analysis of the shells (methods run: r²SCAN) used 7.7 vCPU-minutes.", "Of these, the runs added for the analysis of the Fermi level (methods run: r²SCAN) used 7.7 vCPU-minutes.", "A calculation may also rest on runs that weren't added for it."]}}